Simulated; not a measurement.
{"material": "amorphous Be₂P₂O₇ on 4H-SiC", "family": "amorphous insulators on GaN and silicon carbide", "design": {"channel": "4H-SiC", "host": "P", "guest": "Be", "share": 0.5, "nitrogen": 0}, "what": "one periodic stack of amorphous Be₂P₂O₇ and 4H-SiC(0001), with two interfaces", "formula": "Be20C120H24O82P20Si120", "method": "Quenched from the melt with the learned potential PET-MAD, and partly relaxed in r²SCAN with the channel's inner planes held. The barriers use this stack's line-up, HSE06 edges for the channel, and dielectric-dependent PBE0 edges for the vibrating glass. The channel is two mirrored halves, whose backs are capped with hydrogen and face each other across a gap.", "check_against_measurements": {"summary": "Barriers for holes were compared with 18 photoemission values from three groups, mostly of simple oxides on GaN. A change of insulator within one group's values was 0.63 eV off, against 1.03 eV for predicting no change, but among the metal oxides alone it was hardly better than predicting no change. Barriers for electrons failed the same check (1.6 eV off, no better than no change), and oxynitrides, the interface's own dipole and the other properties are unchecked.", "properties": {"barrier for holes": {"bar": "missed, with an error in a change of 0.63 eV, where 0.5 was allowed and predicting no change gives 1.03", "least_change_taken_as_resolved": "0.65 eV"}}, "failed": {"barrier for electrons": "an error in a change of 1.63 eV, against a bar of 0.50 and 1.60 for predicting no change"}}, "known_limit": "Against 12 measured cases on GaN and SiC, ten of this method's conduction edges were within about 0.8 eV, as often high as low. MgO's was about 3 eV too low, and that of an oxide of Al and Ti 1.5 eV too high. So a change in the barrier for electrons between insulators was no better than predicting none.", "caveats": ["By our own rule, a cell is partly crystallised if its cations' strongest Bragg peak is over half a perfect crystal's. Glassy ones have 0.15 to 0.4 of it, and some lie between.", "The hybrid's gaps of these glasses can miss those of real films by about 2 eV either way. Silica's is 9.9 eV against a measured 8.9 (Afanas'ev and Stesmans, 2000), and MgO's barriers on GaN are 2.3 eV for holes and 0.1 for electrons, against a measured 1.2 and 2.8 (Supardan and colleagues, 2019)."], "quench_ps": 13.8, "partly_crystallised": false, "strongest_bragg_peak_of_the_cations": 0.259, "barriers_ev": {"electrons": 5.03, "holes": 1.457}, "r2scan_gap_at_one_k_point_ev": 0.676, "largest_force_left_ev_angstrom": 0.097, "structure_from_learned_potential": {"lattice_angstrom": [[9.228, 5.328, 0.0], [-9.228, 5.328, 0.0], [0.0, 0.0, 46.675]], "sites_fractional": [["Si", 0.0016, 0.4986, 0.5911], ["Si", 0.1633, 0.8359, 0.5874], ["Si", 0.0014, 0.0124, 0.5878], ["Si", 0.1692, 0.3358, 0.5853], ["Si", 0.3313, 0.674, 0.5882], ["Si", 0.3346, 0.1687, 0.5868], ["Si", 0.5032, 0.5061, 0.586], ["Si", 0.6672, 0.8332, 0.5857], ["Si", 0.5025, 0.0064, 0.5862], ["Si", 0.6682, 0.3332, 0.5864], ["Si", 0.8321, 0.6694, 0.5863], ["Si", 0.8274, 0.168, 0.5852], ["C", 0.1638, 0.6673, 0.5746], ["C", 0.3337, 0.002, 0.5738], ["C", 0.1692, 0.1691, 0.5729], ["C", 0.335, 0.5062, 0.5746], ["C", 0.501, 0.8368, 0.5744], ["C", 0.5013, 0.337, 0.5744], ["C", 0.6672, 0.6686, 0.5719], ["C", 0.832, 0.0022, 0.5738], ["C", 0.6651, 0.1694, 0.5712], ["C", 0.8359, 0.5027, 0.5752], ["C", 0.9969, 0.8398, 0.5746], ["C", 0.9997, 0.3333, 0.5742], ["Si", 0.1657, 0.6661, 0.5339], ["Si", 0.3334, 0.0003, 0.5332], ["Si", 0.1668, 0.1663, 0.5327], ["Si", 0.3336, 0.5016, 0.5333], ["Si", 0.4998, 0.8338, 0.5333], ["Si", 0.5003, 0.3339, 0.5332], ["Si", 0.6669, 0.6668, 0.5322], ["Si", 0.8333, 0.0001, 0.533], ["Si", 0.6662, 0.1671, 0.532], ["Si", 0.8345, 0.5006, 0.5338], ["Si", 0.9992, 0.8347, 0.5335], ["Si", 0.9998, 0.3338, 0.5334], ["C", 0.1667, 0.5, 0.5198], ["C", 0.3333, 0.8333, 0.5198], ["C", 0.1667, 1.0, 0.5198], ["C", 0.3333, 0.3333, 0.5198], ["C", 0.5, 0.6667, 0.5198], ["C", 0.5, 0.1667, 0.5198], ["C", 0.6667, 0.5, 0.5198], ["C", 0.8333, 0.8333, 0.5198], ["C", 0.6667, 1.0, 0.5198], ["C", 0.8333, 0.3333, 0.5198], ["C", 0.0, 0.6667, 0.5198], ["C", 0.0, 0.1667, 0.5198], ["Si", 0.1667, 0.5, 0.4792], ["Si", 0.3333, 0.8333, 0.4792], ["Si", 0.1667, 1.0, 0.4792], ["Si", 0.3333, 0.3333, 0.4792], ["Si", 0.5, 0.6667, 0.4792], ["Si", 0.5, 0.1667, 0.4792], ["Si", 0.6667, 0.5, 0.4792], ["Si", 0.8333, 0.8333, 0.4792], ["Si", 0.6667, 1.0, 0.4792], ["Si", 0.8333, 0.3333, 0.4792], ["Si", 0.0, 0.6667, 0.4792], ["Si", 0.0, 0.1667, 0.4792], ["C", 0.1667, 0.6667, 0.4657], ["C", 0.3333, 0.0, 0.4657], ["C", 0.1667, 0.1667, 0.4657], ["C", 0.3333, 0.5, 0.4657], ["C", 0.5, 0.8333, 0.4657], ["C", 0.5, 0.3333, 0.4657], ["C", 0.6667, 0.6667, 0.4657], ["C", 0.8333, 0.0, 0.4657], ["C", 0.6667, 0.1667, 0.4657], ["C", 0.8333, 0.5, 0.4657], ["C", 0.0, 0.8333, 0.4657], ["C", 0.0, 0.3333, 0.4657], ["Si", 0.1667, 0.6667, 0.4253], ["Si", 0.3333, 0.0, 0.4253], ["Si", 0.1667, 0.1667, 0.4253], ["Si", 0.3333, 0.5, 0.4253], ["Si", 0.5, 0.8333, 0.4253], ["Si", 0.5, 0.3333, 0.4253], ["Si", 0.6667, 0.6667, 0.4253], ["Si", 0.8333, 0.0, 0.4253], ["Si", 0.6667, 0.1667, 0.4253], ["Si", 0.8333, 0.5, 0.4253], ["Si", 0.0, 0.8333, 0.4253], ["Si", 0.0, 0.3333, 0.4253], ["C", 1.0, 0.5, 0.4119], ["C", 0.1667, 0.8333, 0.4119], ["C", 0.0, 0.0, 0.4119], ["C", 0.1667, 0.3333, 0.4119], ["C", 0.3333, 0.6667, 0.4119], ["C", 0.3333, 0.1667, 0.4119], ["C", 0.5, 0.5, 0.4119], ["C", 0.6667, 0.8333, 0.4119], ["C", 0.5, 1.0, 0.4119], ["C", 0.6667, 0.3333, 0.4119], ["C", 0.8333, 0.6667, 0.4119], ["C", 0.8333, 0.1667, 0.4119], ["Si", 1.0, 0.5, 0.3713], ["Si", 0.1667, 0.8333, 0.3713], ["Si", 0.0, 0.0, 0.3713], ["Si", 0.1667, 0.3333, 0.3713], ["Si", 0.3333, 0.6667, 0.3713], ["Si", 0.3333, 0.1667, 0.3713], ["Si", 0.5, 0.5, 0.3713], ["Si", 0.6667, 0.8333, 0.3713], ["Si", 0.5, 1.0, 0.3713], ["Si", 0.6667, 0.3333, 0.3713], ["Si", 0.8333, 0.6667, 0.3713], ["Si", 0.8333, 0.1667, 0.3713], ["C", 0.1667, 0.6667, 0.3578], ["C", 0.3333, 0.0, 0.3578], ["C", 0.1667, 0.1667, 0.3578], ["C", 0.3333, 0.5, 0.3578], ["C", 0.5, 0.8333, 0.3578], ["C", 0.5, 0.3333, 0.3578], ["C", 0.6667, 0.6667, 0.3578], ["C", 0.8333, 0.0, 0.3578], ["C", 0.6667, 0.1667, 0.3578], ["C", 0.8333, 0.5, 0.3578], ["C", 0.0, 0.8333, 0.3578], ["C", 0.0, 0.3333, 0.3578], ["H", 0.1667, 0.6667, 0.3349], ["H", 0.3333, 0.0, 0.3349], ["H", 0.1667, 0.1667, 0.3349], ["H", 0.3333, 0.5, 0.3349], ["H", 0.5, 0.8333, 0.3349], ["H", 0.5, 0.3333, 0.3349], ["H", 0.6667, 0.6667, 0.3349], ["H", 0.8333, 0.0, 0.3349], ["H", 0.6667, 0.1667, 0.3349], ["H", 0.8333, 0.5, 0.3349], ["H", 0.0, 0.8333, 0.3349], ["H", 0.0, 0.3333, 0.3349], ["Si", 0.0029, 0.5038, 0.0012], ["Si", 0.1651, 0.8309, 0.0017], ["Si", 0.995, 0.0011, 0.9988], ["Si", 0.1754, 0.3403, 0.9987], ["Si", 0.3282, 0.6681, 0.002], ["Si", 0.3363, 0.1669, 0.0003], ["Si", 0.499, 0.5033, 0.0007], ["Si", 0.6617, 0.8273, 0.9999], ["Si", 0.5004, 0.0023, 0.0014], ["Si", 0.6656, 0.3325, 0.0011], ["Si", 0.8265, 0.6635, 0.9993], ["Si", 0.8366, 0.1657, 0.0], ["C", 0.1646, 0.6673, 0.016], ["C", 0.3325, 0.9999, 0.0138], ["C", 0.1669, 0.1664, 0.0115], ["C", 0.3347, 0.5044, 0.0144], ["C", 0.4985, 0.8348, 0.0129], ["C", 0.4995, 0.3349, 0.0135], ["C", 0.6644, 0.6658, 0.0148], ["C", 0.83, 0.9976, 0.0132], ["C", 0.6698, 0.1673, 0.0135], ["C", 0.8329, 0.499, 0.0128], ["C", 0.9974, 0.8342, 0.0117], ["C", 0.0028, 0.3342, 0.0121], ["Si", 0.1662, 0.6665, 0.0553], ["Si", 0.333, 0.9999, 0.0544], ["Si", 0.1667, 0.1665, 0.0533], ["Si", 0.3336, 0.5008, 0.0544], ["Si", 0.4999, 0.8335, 0.0541], ["Si", 0.4999, 0.3339, 0.0542], ["Si", 0.6662, 0.6665, 0.0544], ["Si", 0.8327, 0.9993, 0.0539], ["Si", 0.6677, 0.1668, 0.0543], ["Si", 0.833, 0.4998, 0.0539], ["Si", 0.9991, 0.8338, 0.0535], ["Si", 0.0007, 0.3335, 0.0536], ["C", 0.1667, 0.5, 0.0673], ["C", 0.3333, 0.8333, 0.0673], ["C", 0.1667, 1.0, 0.0673], ["C", 0.3333, 0.3333, 0.0673], ["C", 0.5, 0.6667, 0.0673], ["C", 0.5, 0.1667, 0.0673], ["C", 0.6667, 0.5, 0.0673], ["C", 0.8333, 0.8333, 0.0673], ["C", 0.6667, 1.0, 0.0673], ["C", 0.8333, 0.3333, 0.0673], ["C", 0.0, 0.6667, 0.0673], ["C", 0.0, 0.1667, 0.0673], ["Si", 0.1667, 0.5, 0.1079], ["Si", 0.3333, 0.8333, 0.1079], ["Si", 0.1667, 1.0, 0.1079], ["Si", 0.3333, 0.3333, 0.1079], ["Si", 0.5, 0.6667, 0.1079], ["Si", 0.5, 0.1667, 0.1079], ["Si", 0.6667, 0.5, 0.1079], ["Si", 0.8333, 0.8333, 0.1079], ["Si", 0.6667, 1.0, 0.1079], ["Si", 0.8333, 0.3333, 0.1079], ["Si", 0.0, 0.6667, 0.1079], ["Si", 0.0, 0.1667, 0.1079], ["C", 0.1667, 0.6667, 0.1214], ["C", 0.3333, 0.0, 0.1214], ["C", 0.1667, 0.1667, 0.1214], ["C", 0.3333, 0.5, 0.1214], ["C", 0.5, 0.8333, 0.1214], ["C", 0.5, 0.3333, 0.1214], ["C", 0.6667, 0.6667, 0.1214], ["C", 0.8333, 0.0, 0.1214], ["C", 0.6667, 0.1667, 0.1214], ["C", 0.8333, 0.5, 0.1214], ["C", 0.0, 0.8333, 0.1214], ["C", 0.0, 0.3333, 0.1214], ["Si", 0.1667, 0.6667, 0.1618], ["Si", 0.3333, 0.0, 0.1618], ["Si", 0.1667, 0.1667, 0.1618], ["Si", 0.3333, 0.5, 0.1618], ["Si", 0.5, 0.8333, 0.1618], ["Si", 0.5, 0.3333, 0.1618], ["Si", 0.6667, 0.6667, 0.1618], ["Si", 0.8333, 0.0, 0.1618], ["Si", 0.6667, 0.1667, 0.1618], ["Si", 0.8333, 0.5, 0.1618], ["Si", 0.0, 0.8333, 0.1618], ["Si", 0.0, 0.3333, 0.1618], ["C", 1.0, 0.5, 0.1752], ["C", 0.1667, 0.8333, 0.1752], ["C", 0.0, 0.0, 0.1752], ["C", 0.1667, 0.3333, 0.1752], ["C", 0.3333, 0.6667, 0.1752], ["C", 0.3333, 0.1667, 0.1752], ["C", 0.5, 0.5, 0.1752], ["C", 0.6667, 0.8333, 0.1752], ["C", 0.5, 1.0, 0.1752], ["C", 0.6667, 0.3333, 0.1752], ["C", 0.8333, 0.6667, 0.1752], ["C", 0.8333, 0.1667, 0.1752], ["Si", 1.0, 0.5, 0.2158], ["Si", 0.1667, 0.8333, 0.2158], ["Si", 0.0, 0.0, 0.2158], ["Si", 0.1667, 0.3333, 0.2158], ["Si", 0.3333, 0.6667, 0.2158], ["Si", 0.3333, 0.1667, 0.2158], ["Si", 0.5, 0.5, 0.2158], ["Si", 0.6667, 0.8333, 0.2158], ["Si", 0.5, 1.0, 0.2158], ["Si", 0.6667, 0.3333, 0.2158], ["Si", 0.8333, 0.6667, 0.2158], ["Si", 0.8333, 0.1667, 0.2158], ["C", 0.1667, 0.6667, 0.2293], ["C", 0.3333, 0.0, 0.2293], ["C", 0.1667, 0.1667, 0.2293], ["C", 0.3333, 0.5, 0.2293], ["C", 0.5, 0.8333, 0.2293], ["C", 0.5, 0.3333, 0.2293], ["C", 0.6667, 0.6667, 0.2293], ["C", 0.8333, 0.0, 0.2293], ["C", 0.6667, 0.1667, 0.2293], ["C", 0.8333, 0.5, 0.2293], ["C", 0.0, 0.8333, 0.2293], ["C", 0.0, 0.3333, 0.2293], ["H", 0.1667, 0.6667, 0.2522], ["H", 0.3333, 0.0, 0.2522], ["H", 0.1667, 0.1667, 0.2522], ["H", 0.3333, 0.5, 0.2522], ["H", 0.5, 0.8333, 0.2522], ["H", 0.5, 0.3333, 0.2522], ["H", 0.6667, 0.6667, 0.2522], ["H", 0.8333, 0.0, 0.2522], ["H", 0.6667, 0.1667, 0.2522], ["H", 0.8333, 0.5, 0.2522], ["H", 0.0, 0.8333, 0.2522], ["H", 0.0, 0.3333, 0.2522], ["Be", 0.5715, 0.2531, 0.891], ["P", 0.8288, 0.243, 0.8676], ["O", 0.9323, 0.6604, 0.7085], ["O", 0.1849, 0.879, 0.7121], ["Be", 0.6605, 0.6413, 0.9532], ["P", 0.4988, 0.0506, 0.7325], ["O", 0.8292, 0.1833, 0.7822], ["O", 0.6, 0.9425, 0.7844], ["O", 0.4549, 0.2868, 0.8823], ["P", 0.0841, 0.205, 0.6416], ["O", 0.7719, 0.83, 0.8774], ["P", 0.2858, 0.5975, 0.8061], ["O", 0.9221, 0.4553, 0.7923], ["O", 0.8478, 0.1563, 0.964], ["O", 0.8026, 0.979, 0.7506], ["O", 0.7493, 0.7046, 0.7513], ["O", 0.3955, 0.3052, 0.7714], ["O", 0.302, 0.6707, 0.9668], ["P", 0.3354, 0.181, 0.6555], ["O", 0.9782, 0.3245, 0.8821], ["Be", 0.1879, 0.777, 0.7388], ["O", 0.6572, 0.1011, 0.741], ["O", 0.7854, 0.9775, 0.9239], ["O", 0.4768, 0.1868, 0.7354], ["O", 0.1855, 0.181, 0.6621], ["O", 0.9967, 0.2532, 0.6577], ["O", 0.516, 0.625, 0.8776], ["O", 0.5299, 0.5353, 0.6216], ["O", 0.675, 0.1704, 0.6663], ["Be", 0.5541, 0.6884, 0.6854], ["O", 0.4663, 0.9975, 0.7025], ["O", 0.3433, 0.5299, 0.9191], ["O", 0.1516, 0.8437, 0.6205], ["O", 0.6572, 0.3547, 0.7722], ["O", 0.0295, 0.535, 0.9662], ["Be", 0.4404, 0.5483, 0.8464], ["O", 0.3228, 0.7104, 0.7829], ["O", 0.2109, 0.2699, 0.881], ["O", 0.8728, 0.4397, 0.7346], ["O", 0.4163, 0.6454, 0.8262], ["P", 0.9136, 0.0885, 0.9427], ["O", 0.7178, 0.274, 0.8817], ["O", 0.457, 0.3046, 0.669], ["Be", 0.8284, 0.4319, 0.7658], ["O", 0.6484, 0.8015, 0.9657], ["O", 0.724, 0.5678, 0.8795], ["P", 0.3283, 0.2626, 0.8629], ["O", 0.1638, 0.6006, 0.8249], ["O", 0.2998, 0.6497, 0.8765], ["O", 0.3369, 0.1773, 0.6217], ["O", 0.9749, 0.9048, 0.7784], ["P", 0.6662, 0.1672, 0.6355], ["Be", 0.0169, 0.5931, 0.8092], ["Be", 0.1618, 0.8625, 0.6519], ["O", 0.7928, 0.1562, 0.6197], ["O", 0.9892, 0.7196, 0.8116], ["Be", 0.0825, 0.2754, 0.8931], ["O", 0.5713, 0.4533, 0.7326], ["O", 0.1854, 0.3278, 0.6203], ["O", 0.3877, 0.392, 0.8416], ["O", 0.1367, 0.6239, 0.7237], ["P", 0.5956, 0.6121, 0.7426], ["O", 0.4978, 0.5143, 0.9652], ["O", 0.2419, 0.4487, 0.7934], ["Be", 0.4405, 0.8614, 0.7769], ["O", 0.9744, 0.0121, 0.963], ["O", 0.0018, 0.4816, 0.6248], ["P", 0.3118, 0.6822, 0.6565], ["O", 0.6724, 0.8088, 0.6213], ["O", 0.2078, 0.9614, 0.8025], ["O", 0.518, 0.1644, 0.9212], ["O", 0.0289, 0.8461, 0.67], ["O", 0.666, 0.6904, 0.9213], ["O", 0.4584, 0.7346, 0.6701], ["P", 0.1652, 0.6716, 0.9521], ["Be", 0.3644, 0.4318, 0.7788], ["O", 0.803, 0.6669, 0.6222], ["P", 0.527, 0.3268, 0.7549], ["Be", 0.6377, 0.8255, 0.9326], ["P", 0.0232, 0.8284, 0.7022], ["O", 0.3689, 0.1651, 0.9646], ["O", 0.2087, 0.3613, 0.9651], ["Be", 0.2518, 0.7263, 0.8529], ["O", 0.7754, 0.0794, 0.8704], ["O", 0.206, 0.5274, 0.6627], ["Be", 0.0328, 0.4363, 0.6568], ["O", 0.0051, 0.0611, 0.6228], ["O", 0.9597, 0.9015, 0.7191], ["P", 0.9813, 0.5394, 0.7124], ["O", 0.5049, 0.8008, 0.913], ["O", 0.5035, 0.0278, 0.9657], ["O", 0.0985, 0.7677, 0.7643], ["O", 0.5252, 0.0322, 0.6215], ["P", 0.4045, 0.6566, 0.8983], ["O", 0.6663, 0.3038, 0.6212], ["O", 0.5486, 0.666, 0.7171], ["P", 0.6864, 0.6752, 0.8884], ["Be", 0.8776, 0.8764, 0.7509], ["P", 0.5072, 0.1653, 0.9523], ["Be", 0.3167, 0.9278, 0.6881], ["P", 0.6683, 0.6703, 0.6343], ["O", 0.8435, 0.2817, 0.8362], ["Be", 0.8699, 0.3041, 0.8046], ["O", 0.1691, 0.809, 0.9666], ["O", 0.1662, 0.6752, 0.9213], ["O", 0.2583, 0.7873, 0.666], ["P", 0.7302, 0.0465, 0.7663], ["O", 0.6669, 0.6728, 0.666], ["O", 0.3404, 0.6993, 0.6229], ["Be", 0.7782, 0.9675, 0.8879], ["O", 0.7965, 0.6478, 0.9657], ["O", 0.2815, 0.8727, 0.8501], ["O", 0.2668, 0.121, 0.8474], ["O", 0.6411, 0.3028, 0.9657], ["Be", 0.2539, 0.9786, 0.8347], ["O", 0.0275, 0.1916, 0.9233], ["O", 0.2979, 0.0276, 0.6642], ["O", 0.9604, 0.465, 0.6841], ["Be", 0.3451, 0.4668, 0.9485], ["O", 0.4895, 0.5764, 0.7672], ["O", 0.3912, 0.9295, 0.7524], ["P", 0.0672, 0.8432, 0.7893]]}, "structure_after_r2scan": {"lattice_angstrom": [[9.228, 5.328, 0.0], [-9.228, 5.328, 0.0], [0.0, 0.0, 46.675]], "sites_fractional": [["Si", 0.0025, 0.4975, 0.5909], ["Si", 0.1636, 0.8343, 0.5876], ["Si", 0.0017, 0.0107, 0.5875], ["Si", 0.1693, 0.3339, 0.5855], ["Si", 0.3321, 0.6726, 0.5883], ["Si", 0.3341, 0.1668, 0.5869], ["Si", 0.5032, 0.5047, 0.5861], ["Si", 0.6675, 0.832, 0.5858], ["Si", 0.5025, 0.0048, 0.5862], ["Si", 0.6685, 0.3321, 0.5864], ["Si", 0.8327, 0.6682, 0.5863], ["Si", 0.8276, 0.1667, 0.5853], ["C", 0.1649, 0.6667, 0.5745], ["C", 0.3336, 0.0006, 0.5738], ["C", 0.1695, 0.168, 0.5727], ["C", 0.3348, 0.5047, 0.5747], ["C", 0.5014, 0.8356, 0.5744], ["C", 0.5012, 0.3356, 0.5745], ["C", 0.6674, 0.6674, 0.5718], ["C", 0.8321, 0.0009, 0.5737], ["C", 0.6655, 0.1684, 0.5711], ["C", 0.8361, 0.5017, 0.5752], ["C", 0.9975, 0.8386, 0.5745], ["C", 0.0001, 0.3318, 0.5741], ["Si", 0.1659, 0.666, 0.534], ["Si", 0.3334, 0.9999, 0.5334], ["Si", 0.1668, 0.166, 0.5328], ["Si", 0.3335, 0.5013, 0.5335], ["Si", 0.5, 0.8337, 0.5334], ["Si", 0.5003, 0.3336, 0.5334], ["Si", 0.6669, 0.6667, 0.5323], ["Si", 0.8332, 0.9999, 0.5331], ["Si", 0.6663, 0.1669, 0.5321], ["Si", 0.8345, 0.5003, 0.534], ["Si", 0.9993, 0.8346, 0.5336], ["Si", 0.9999, 0.3334, 0.5335], ["C", 0.1667, 0.5, 0.5198], ["C", 0.3333, 0.8333, 0.5198], ["C", 0.1667, 1.0, 0.5198], ["C", 0.3333, 0.3333, 0.5198], ["C", 0.5, 0.6667, 0.5198], ["C", 0.5, 0.1667, 0.5198], ["C", 0.6667, 0.5, 0.5198], ["C", 0.8333, 0.8333, 0.5198], ["C", 0.6667, 1.0, 0.5198], ["C", 0.8333, 0.3333, 0.5198], ["C", 0.0, 0.6667, 0.5198], ["C", 0.0, 0.1667, 0.5198], ["Si", 0.1667, 0.5, 0.4792], ["Si", 0.3333, 0.8333, 0.4792], ["Si", 0.1667, 1.0, 0.4792], ["Si", 0.3333, 0.3333, 0.4792], ["Si", 0.5, 0.6667, 0.4792], ["Si", 0.5, 0.1667, 0.4792], ["Si", 0.6667, 0.5, 0.4792], ["Si", 0.8333, 0.8333, 0.4792], ["Si", 0.6667, 1.0, 0.4792], ["Si", 0.8333, 0.3333, 0.4792], ["Si", 0.0, 0.6667, 0.4792], ["Si", 0.0, 0.1667, 0.4792], ["C", 0.1667, 0.6667, 0.4657], ["C", 0.3333, 0.0, 0.4657], ["C", 0.1667, 0.1667, 0.4657], ["C", 0.3333, 0.5, 0.4657], ["C", 0.5, 0.8333, 0.4657], ["C", 0.5, 0.3333, 0.4657], ["C", 0.6667, 0.6667, 0.4657], ["C", 0.8333, 0.0, 0.4657], ["C", 0.6667, 0.1667, 0.4657], ["C", 0.8333, 0.5, 0.4657], ["C", 0.0, 0.8333, 0.4657], ["C", 0.0, 0.3333, 0.4657], ["Si", 0.1667, 0.6667, 0.4253], ["Si", 0.3333, 0.0, 0.4253], ["Si", 0.1667, 0.1667, 0.4253], ["Si", 0.3333, 0.5, 0.4253], ["Si", 0.5, 0.8333, 0.4253], ["Si", 0.5, 0.3333, 0.4253], ["Si", 0.6667, 0.6667, 0.4253], ["Si", 0.8333, 0.0, 0.4253], ["Si", 0.6667, 0.1667, 0.4253], ["Si", 0.8333, 0.5, 0.4253], ["Si", 0.0, 0.8333, 0.4253], ["Si", 0.0, 0.3333, 0.4253], ["C", 1.0, 0.5, 0.4119], ["C", 0.1667, 0.8333, 0.4119], ["C", 0.0, 0.0, 0.4119], ["C", 0.1667, 0.3333, 0.4119], ["C", 0.3333, 0.6667, 0.4119], ["C", 0.3333, 0.1667, 0.4119], ["C", 0.5, 0.5, 0.4119], ["C", 0.6667, 0.8333, 0.4119], ["C", 0.5, 1.0, 0.4119], ["C", 0.6667, 0.3333, 0.4119], ["C", 0.8333, 0.6667, 0.4119], ["C", 0.8333, 0.1667, 0.4119], ["Si", 1.0, 0.5, 0.3713], ["Si", 0.1667, 0.8333, 0.3713], ["Si", 0.0, 0.0, 0.3713], ["Si", 0.1667, 0.3333, 0.3713], ["Si", 0.3333, 0.6667, 0.3713], ["Si", 0.3333, 0.1667, 0.3713], ["Si", 0.5, 0.5, 0.3713], ["Si", 0.6667, 0.8333, 0.3713], ["Si", 0.5, 1.0, 0.3713], ["Si", 0.6667, 0.3333, 0.3713], ["Si", 0.8333, 0.6667, 0.3713], ["Si", 0.8333, 0.1667, 0.3713], ["C", 0.1667, 0.6667, 0.3578], ["C", 0.3333, 0.0, 0.3578], ["C", 0.1667, 0.1667, 0.3578], ["C", 0.3333, 0.5, 0.3578], ["C", 0.5, 0.8333, 0.3578], ["C", 0.5, 0.3333, 0.3578], ["C", 0.6667, 0.6667, 0.3578], ["C", 0.8333, 0.0, 0.3578], ["C", 0.6667, 0.1667, 0.3578], ["C", 0.8333, 0.5, 0.3578], ["C", 0.0, 0.8333, 0.3578], ["C", 0.0, 0.3333, 0.3578], ["H", 0.1667, 0.6667, 0.3349], ["H", 0.3333, 0.0, 0.3349], ["H", 0.1667, 0.1667, 0.3349], ["H", 0.3333, 0.5, 0.3349], ["H", 0.5, 0.8333, 0.3349], ["H", 0.5, 0.3333, 0.3349], ["H", 0.6667, 0.6667, 0.3349], ["H", 0.8333, 0.0, 0.3349], ["H", 0.6667, 0.1667, 0.3349], ["H", 0.8333, 0.5, 0.3349], ["H", 0.0, 0.8333, 0.3349], ["H", 0.0, 0.3333, 0.3349], ["Si", 0.0028, 0.5019, 0.0008], ["Si", 0.1649, 0.8289, 0.0013], ["Si", 0.9947, 0.9982, 0.999], ["Si", 0.175, 0.3373, 0.9986], ["Si", 0.3284, 0.6664, 0.0016], ["Si", 0.3362, 0.1647, 0.0], ["Si", 0.499, 0.5007, 0.0007], ["Si", 0.6616, 0.8255, 0.9997], ["Si", 0.5002, 0.9998, 0.0015], ["Si", 0.6656, 0.3304, 0.001], ["Si", 0.8265, 0.661, 0.9994], ["Si", 0.8366, 0.1629, 0.9996], ["C", 0.1646, 0.6656, 0.0159], ["C", 0.332, 0.9978, 0.0138], ["C", 0.1667, 0.164, 0.0116], ["C", 0.3346, 0.5028, 0.0142], ["C", 0.4984, 0.8328, 0.0131], ["C", 0.4994, 0.3326, 0.0136], ["C", 0.6646, 0.6641, 0.0148], ["C", 0.83, 0.9958, 0.0133], ["C", 0.6702, 0.1654, 0.0134], ["C", 0.833, 0.4968, 0.0129], ["C", 0.9976, 0.8321, 0.0118], ["C", 0.0024, 0.3323, 0.0119], ["Si", 0.1663, 0.6663, 0.055], ["Si", 0.3327, 0.9994, 0.0542], ["Si", 0.1667, 0.166, 0.0532], ["Si", 0.3337, 0.5008, 0.0542], ["Si", 0.4997, 0.8331, 0.0539], ["Si", 0.4998, 0.3336, 0.054], ["Si", 0.6661, 0.6662, 0.0542], ["Si", 0.8325, 0.9989, 0.0537], ["Si", 0.6681, 0.1665, 0.054], ["Si", 0.833, 0.4992, 0.0537], ["Si", 0.9991, 0.8333, 0.0533], ["Si", 0.0005, 0.3331, 0.0533], ["C", 0.1667, 0.5, 0.0673], ["C", 0.3333, 0.8333, 0.0673], ["C", 0.1667, 1.0, 0.0673], ["C", 0.3333, 0.3333, 0.0673], ["C", 0.5, 0.6667, 0.0673], ["C", 0.5, 0.1667, 0.0673], ["C", 0.6667, 0.5, 0.0673], ["C", 0.8333, 0.8333, 0.0673], ["C", 0.6667, 1.0, 0.0673], ["C", 0.8333, 0.3333, 0.0673], ["C", 0.0, 0.6667, 0.0673], ["C", 0.0, 0.1667, 0.0673], ["Si", 0.1667, 0.5, 0.1079], ["Si", 0.3333, 0.8333, 0.1079], ["Si", 0.1667, 1.0, 0.1079], ["Si", 0.3333, 0.3333, 0.1079], ["Si", 0.5, 0.6667, 0.1079], ["Si", 0.5, 0.1667, 0.1079], ["Si", 0.6667, 0.5, 0.1079], ["Si", 0.8333, 0.8333, 0.1079], ["Si", 0.6667, 1.0, 0.1079], ["Si", 0.8333, 0.3333, 0.1079], ["Si", 0.0, 0.6667, 0.1079], ["Si", 0.0, 0.1667, 0.1079], ["C", 0.1667, 0.6667, 0.1214], ["C", 0.3333, 0.0, 0.1214], ["C", 0.1667, 0.1667, 0.1214], ["C", 0.3333, 0.5, 0.1214], ["C", 0.5, 0.8333, 0.1214], ["C", 0.5, 0.3333, 0.1214], ["C", 0.6667, 0.6667, 0.1214], ["C", 0.8333, 0.0, 0.1214], ["C", 0.6667, 0.1667, 0.1214], ["C", 0.8333, 0.5, 0.1214], ["C", 0.0, 0.8333, 0.1214], ["C", 0.0, 0.3333, 0.1214], ["Si", 0.1667, 0.6667, 0.1618], ["Si", 0.3333, 0.0, 0.1618], ["Si", 0.1667, 0.1667, 0.1618], ["Si", 0.3333, 0.5, 0.1618], ["Si", 0.5, 0.8333, 0.1618], ["Si", 0.5, 0.3333, 0.1618], ["Si", 0.6667, 0.6667, 0.1618], ["Si", 0.8333, 0.0, 0.1618], ["Si", 0.6667, 0.1667, 0.1618], ["Si", 0.8333, 0.5, 0.1618], ["Si", 0.0, 0.8333, 0.1618], ["Si", 0.0, 0.3333, 0.1618], ["C", 1.0, 0.5, 0.1752], ["C", 0.1667, 0.8333, 0.1752], ["C", 0.0, 0.0, 0.1752], ["C", 0.1667, 0.3333, 0.1752], ["C", 0.3333, 0.6667, 0.1752], ["C", 0.3333, 0.1667, 0.1752], ["C", 0.5, 0.5, 0.1752], ["C", 0.6667, 0.8333, 0.1752], ["C", 0.5, 1.0, 0.1752], ["C", 0.6667, 0.3333, 0.1752], ["C", 0.8333, 0.6667, 0.1752], ["C", 0.8333, 0.1667, 0.1752], ["Si", 1.0, 0.5, 0.2158], ["Si", 0.1667, 0.8333, 0.2158], ["Si", 0.0, 0.0, 0.2158], ["Si", 0.1667, 0.3333, 0.2158], ["Si", 0.3333, 0.6667, 0.2158], ["Si", 0.3333, 0.1667, 0.2158], ["Si", 0.5, 0.5, 0.2158], ["Si", 0.6667, 0.8333, 0.2158], ["Si", 0.5, 1.0, 0.2158], ["Si", 0.6667, 0.3333, 0.2158], ["Si", 0.8333, 0.6667, 0.2158], ["Si", 0.8333, 0.1667, 0.2158], ["C", 0.1667, 0.6667, 0.2293], ["C", 0.3333, 0.0, 0.2293], ["C", 0.1667, 0.1667, 0.2293], ["C", 0.3333, 0.5, 0.2293], ["C", 0.5, 0.8333, 0.2293], ["C", 0.5, 0.3333, 0.2293], ["C", 0.6667, 0.6667, 0.2293], ["C", 0.8333, 0.0, 0.2293], ["C", 0.6667, 0.1667, 0.2293], ["C", 0.8333, 0.5, 0.2293], ["C", 0.0, 0.8333, 0.2293], ["C", 0.0, 0.3333, 0.2293], ["H", 0.1667, 0.6667, 0.2522], ["H", 0.3333, 0.0, 0.2522], ["H", 0.1667, 0.1667, 0.2522], ["H", 0.3333, 0.5, 0.2522], ["H", 0.5, 0.8333, 0.2522], ["H", 0.5, 0.3333, 0.2522], ["H", 0.6667, 0.6667, 0.2522], ["H", 0.8333, 0.0, 0.2522], ["H", 0.6667, 0.1667, 0.2522], ["H", 0.8333, 0.5, 0.2522], ["H", 0.0, 0.8333, 0.2522], ["H", 0.0, 0.3333, 0.2522], ["Be", 0.5761, 0.2367, 0.8905], ["P", 0.8345, 0.2283, 0.8677], ["O", 0.9357, 0.6468, 0.7093], ["O", 0.1871, 0.8686, 0.7124], ["Be", 0.6597, 0.6283, 0.953], ["P", 0.4936, 0.0242, 0.7335], ["O", 0.8197, 0.1488, 0.7843], ["O", 0.5877, 0.9092, 0.7854], ["O", 0.4579, 0.2644, 0.8808], ["P", 0.0844, 0.1998, 0.6416], ["O", 0.7732, 0.8123, 0.8776], ["P", 0.2827, 0.5699, 0.8071], ["O", 0.9299, 0.4282, 0.7911], ["O", 0.8483, 0.1496, 0.9636], ["O", 0.7907, 0.9466, 0.7518], ["O", 0.7398, 0.6739, 0.7496], ["O", 0.4042, 0.2837, 0.7761], ["O", 0.3017, 0.6682, 0.9665], ["P", 0.3345, 0.1733, 0.6556], ["O", 0.9855, 0.3124, 0.8814], ["Be", 0.1947, 0.7639, 0.739], ["O", 0.6496, 0.0727, 0.7429], ["O", 0.7888, 0.9677, 0.9238], ["O", 0.4663, 0.1545, 0.7394], ["O", 0.1846, 0.1741, 0.662], ["O", 0.9963, 0.2476, 0.6574], ["O", 0.5163, 0.6095, 0.8781], ["O", 0.5311, 0.5345, 0.6216], ["O", 0.6728, 0.1671, 0.6663], ["Be", 0.5503, 0.6707, 0.6856], ["O", 0.4681, 0.9874, 0.7025], ["O", 0.3427, 0.519, 0.9193], ["O", 0.1489, 0.8379, 0.6207], ["O", 0.6646, 0.3302, 0.7722], ["O", 0.0291, 0.5324, 0.9659], ["Be", 0.4425, 0.5302, 0.8469], ["O", 0.3123, 0.6771, 0.7832], ["O", 0.216, 0.2532, 0.8815], ["O", 0.8804, 0.4224, 0.734], ["O", 0.4169, 0.625, 0.8264], ["P", 0.9147, 0.0808, 0.9427], ["O", 0.7229, 0.2554, 0.8827], ["O", 0.4575, 0.2979, 0.6683], ["Be", 0.8347, 0.4065, 0.7652], ["O", 0.6463, 0.7995, 0.9657], ["O", 0.7213, 0.548, 0.8821], ["P", 0.3294, 0.2429, 0.8625], ["O", 0.1616, 0.5739, 0.826], ["O", 0.3005, 0.6355, 0.8766], ["O", 0.3331, 0.1688, 0.6217], ["O", 0.9596, 0.8687, 0.7794], ["P", 0.666, 0.1656, 0.6355], ["Be", 0.0181, 0.5641, 0.8091], ["Be", 0.1594, 0.853, 0.6523], ["O", 0.7924, 0.1544, 0.6198], ["O", 0.9873, 0.6884, 0.8111], ["Be", 0.0885, 0.2628, 0.8929], ["O", 0.5612, 0.4187, 0.7339], ["O", 0.1863, 0.3225, 0.6203], ["O", 0.3902, 0.3743, 0.8418], ["O", 0.1434, 0.6123, 0.7226], ["P", 0.5848, 0.5792, 0.7422], ["O", 0.4984, 0.5083, 0.9652], ["O", 0.2403, 0.4199, 0.7955], ["Be", 0.4303, 0.8261, 0.7767], ["O", 0.9741, 0.0049, 0.9633], ["O", 0.0045, 0.4786, 0.6244], ["P", 0.3144, 0.676, 0.6566], ["O", 0.6737, 0.8072, 0.6213], ["O", 0.1985, 0.937, 0.8023], ["O", 0.5194, 0.1565, 0.9214], ["O", 0.0279, 0.8336, 0.6709], ["O", 0.6649, 0.68, 0.9219], ["O", 0.4594, 0.7245, 0.6704], ["P", 0.1648, 0.6688, 0.9517], ["Be", 0.365, 0.4062, 0.7811], ["O", 0.8039, 0.6658, 0.6219], ["P", 0.5275, 0.3005, 0.7575], ["Be", 0.6383, 0.8171, 0.9325], ["P", 0.024, 0.8148, 0.7033], ["O", 0.3699, 0.1621, 0.9645], ["O", 0.2092, 0.3548, 0.9653], ["Be", 0.2477, 0.7066, 0.8526], ["O", 0.7859, 0.0657, 0.8699], ["O", 0.2082, 0.5202, 0.6617], ["Be", 0.0349, 0.4318, 0.6564], ["O", 0.0049, 0.0572, 0.6226], ["O", 0.9574, 0.8841, 0.7203], ["P", 0.9865, 0.5274, 0.7123], ["O", 0.5059, 0.7895, 0.9127], ["O", 0.5037, 0.024, 0.966], ["O", 0.0962, 0.7478, 0.7635], ["O", 0.5253, 0.0312, 0.6213], ["P", 0.4059, 0.6447, 0.8983], ["O", 0.6672, 0.3025, 0.6212], ["O", 0.5332, 0.6254, 0.7162], ["P", 0.6865, 0.6594, 0.8892], ["Be", 0.8677, 0.8463, 0.7515], ["P", 0.5078, 0.1609, 0.9524], ["Be", 0.3174, 0.9208, 0.6885], ["P", 0.6699, 0.669, 0.6343], ["O", 0.8435, 0.2682, 0.8365], ["Be", 0.87, 0.2788, 0.8049], ["O", 0.168, 0.806, 0.9663], ["O", 0.1663, 0.6715, 0.9209], ["O", 0.2609, 0.781, 0.6658], ["P", 0.7205, 0.014, 0.7681], ["O", 0.6693, 0.6688, 0.666], ["O", 0.3444, 0.6971, 0.6229], ["Be", 0.7854, 0.9532, 0.8877], ["O", 0.7966, 0.6417, 0.9659], ["O", 0.276, 0.8519, 0.8498], ["O", 0.2625, 0.1018, 0.8468], ["O", 0.6411, 0.2994, 0.9656], ["Be", 0.2469, 0.9565, 0.8345], ["O", 0.031, 0.1835, 0.9236], ["O", 0.2973, 0.0205, 0.6644], ["O", 0.9633, 0.4577, 0.6833], ["Be", 0.345, 0.4576, 0.9484], ["O", 0.4806, 0.5483, 0.7668], ["O", 0.3833, 0.8913, 0.751], ["P", 0.0601, 0.8147, 0.7893]]}, "definitions": "The barrier for holes is the channel's valence edge less the insulator's, and that for electrons is the insulator's conduction edge less the channel's. By our own rule, the glass's valence edge passes over one filled level for every 20 anions, which in oxides usually puts it 0.2 to 0.7 eV under the highest, and with nitrogen can put it further. Its conduction edge passes over up to as many empty levels that are spread over fewer than ten atoms.", "run_times": ["r²SCAN and HSE06 on the channel's crystal (8 atoms): 8 s on 16 vCPUs (Intel Xeon).", "melt, quench and vibrations of the glass with PET-MAD, 6 runs (121 atoms): 2,097 to 3,179 s each on 4 vCPUs (AMD EPYC).", "r²SCAN relaxation of the glass in the DFT code, 6 runs (121 atoms): 246 to 462 s each on 16 vCPUs (Intel Xeon).", "levels of the glass in the DFT code, once with HSE06 and twice with dielectric-dependent PBE0, 6 runs (121 atoms): 298 to 713 s each on 16 vCPUs (Intel Xeon).", "melt and quench of the insulator on the channel with PET-MAD, 10 runs (290 atoms): 1,028 to 1,959 s each on 16 vCPUs (AMD EPYC, Intel Xeon).", "r²SCAN relaxation of the stack in the DFT code, 10 runs (386 atoms): 204 to 654 s each on 16 vCPUs (Intel Xeon)."]}